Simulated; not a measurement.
{"material": "amorphous Y₀.₉Er₀.₁O₁.₅ on 4H-SiC", "family": "amorphous insulators on GaN and silicon carbide", "design": {"channel": "4H-SiC", "host": "Y", "guest": "Er", "share": 0.1, "nitrogen": 0}, "what": "one periodic stack of amorphous Y₀.₉Er₀.₁O₁.₅ and 4H-SiC(0001), with two interfaces", "formula": "Er4Y34C120H24O69Si120", "method": "Quenched from the melt with the learned potential PET-MAD, and partly relaxed in r²SCAN (our DFT code) with the channel's inner planes held. The barriers use this stack's line-up, HSE06 edges for the channel, and dielectric-dependent PBE0 edges for the vibrating glass. The channel is two mirrored halves, whose backs are capped with hydrogen and face each other across a gap.", "check_against_measurements": {"summary": "Barriers for holes were compared with 18 photoemission values from three groups, mostly of simple oxides on GaN. A change of insulator within one group's values was 0.63 eV off, against 1.03 eV for predicting no change, but among the metal oxides alone it was hardly better than predicting no change. Barriers for electrons failed the same check (1.6 eV off, no better than no change), and oxynitrides, the interface's own dipole and the other properties are unchecked.", "properties": {"barrier for holes": {"bar": "missed, with an error in a change of 0.63 eV, where 0.5 was allowed and predicting no change gives 1.03", "least_change_taken_as_resolved": "0.65 eV"}}, "failed": {"barrier for electrons": "an error in a change of 1.63 eV, against a bar of 0.50 and 1.60 for predicting no change"}}, "known_limit": "Against 12 measured cases on GaN and SiC, ten of this method's conduction edges were within about 0.8 eV, as often high as low. MgO's was about 3 eV too low, and that of an oxide of Al and Ti 1.5 eV too high. So a change in the barrier for electrons between insulators was no better than predicting none. Where our DFT code holds a lanthanide's 4f shell in the core, it uses pslibrary's PAW files with an added f projector. That projector was set by agreement with VASP, so a repeat in VASP isn't wholly independent.", "caveats": ["The learned potential treated Er as Y. DFT has Er with its 4f shell in the core, so the edges leave out any 4f levels.", "By our own rule, a cell is partly crystallised if its cations' strongest Bragg peak is over half a perfect crystal's. Glassy ones have 0.15 to 0.4 of it, and some lie between.", "The hybrid's gaps of these glasses can miss those of real films by about 2 eV either way. Silica's is 9.9 eV against a measured 8.9 (Afanas'ev and Stesmans, 2000), and MgO's barriers on GaN are 2.3 eV for holes and 0.1 for electrons, against a measured 1.2 and 2.8 (Supardan and colleagues, 2019)."], "quench_ps": 13.8, "partly_crystallised": false, "strongest_bragg_peak_of_the_cations": 0.346, "barriers_ev": {"electrons": -0.166, "holes": 2.636}, "r2scan_gap_at_one_k_point_ev": 2.351, "largest_force_left_ev_angstrom": 0.102, "structure_from_learned_potential": {"lattice_angstrom": [[9.228, 5.328, 0.0], [-9.228, 5.328, 0.0], [0.0, 0.0, 47.287]], "sites_fractional": [["Si", 0.9991, 0.5043, 0.5808], ["Si", 0.1615, 0.8288, 0.5796], ["Si", 0.0049, 0.0059, 0.5819], ["Si", 0.1699, 0.3439, 0.5808], ["Si", 0.3459, 0.6718, 0.5781], ["Si", 0.3335, 0.1686, 0.5789], ["Si", 0.5007, 0.5016, 0.5803], ["Si", 0.6703, 0.8494, 0.5795], ["Si", 0.4893, 0.9955, 0.5793], ["Si", 0.668, 0.3339, 0.5812], ["Si", 0.8281, 0.6722, 0.5799], ["Si", 0.8444, 0.1743, 0.5788], ["C", 0.1702, 0.6669, 0.5669], ["C", 0.3269, 0.9994, 0.5658], ["C", 0.1678, 0.173, 0.5674], ["C", 0.3368, 0.5011, 0.5658], ["C", 0.5032, 0.8404, 0.5646], ["C", 0.5027, 0.3353, 0.567], ["C", 0.663, 0.6734, 0.5669], ["C", 0.8412, 0.0065, 0.5662], ["C", 0.6672, 0.1662, 0.568], ["C", 0.8319, 0.5035, 0.5675], ["C", 0.9984, 0.8363, 0.5669], ["C", 0.0041, 0.3421, 0.566], ["Si", 0.167, 0.6663, 0.5266], ["Si", 0.3319, 0.9995, 0.5262], ["Si", 0.1663, 0.1676, 0.5269], ["Si", 0.3338, 0.4996, 0.5262], ["Si", 0.5007, 0.8346, 0.5257], ["Si", 0.5007, 0.3339, 0.5266], ["Si", 0.6656, 0.6679, 0.5267], ["Si", 0.8351, 0.0008, 0.5264], ["Si", 0.6667, 0.1665, 0.527], ["Si", 0.8329, 0.5003, 0.5269], ["Si", 0.9996, 0.8343, 0.5268], ["Si", 0.001, 0.3353, 0.5263], ["C", 0.1667, 0.5, 0.5131], ["C", 0.3333, 0.8333, 0.5131], ["C", 0.1667, 1.0, 0.5131], ["C", 0.3333, 0.3333, 0.5131], ["C", 0.5, 0.6667, 0.5131], ["C", 0.5, 0.1667, 0.5131], ["C", 0.6667, 0.5, 0.5131], ["C", 0.8333, 0.8333, 0.5131], ["C", 0.6667, 1.0, 0.5131], ["C", 0.8333, 0.3333, 0.5131], ["C", 0.0, 0.6667, 0.5131], ["C", 0.0, 0.1667, 0.5131], ["Si", 0.1667, 0.5, 0.473], ["Si", 0.3333, 0.8333, 0.473], ["Si", 0.1667, 1.0, 0.473], ["Si", 0.3333, 0.3333, 0.473], ["Si", 0.5, 0.6667, 0.473], ["Si", 0.5, 0.1667, 0.473], ["Si", 0.6667, 0.5, 0.473], ["Si", 0.8333, 0.8333, 0.473], ["Si", 0.6667, 1.0, 0.473], ["Si", 0.8333, 0.3333, 0.473], ["Si", 0.0, 0.6667, 0.473], ["Si", 0.0, 0.1667, 0.473], ["C", 0.1667, 0.6667, 0.4597], ["C", 0.3333, 0.0, 0.4597], ["C", 0.1667, 0.1667, 0.4597], ["C", 0.3333, 0.5, 0.4597], ["C", 0.5, 0.8333, 0.4597], ["C", 0.5, 0.3333, 0.4597], ["C", 0.6667, 0.6667, 0.4597], ["C", 0.8333, 0.0, 0.4597], ["C", 0.6667, 0.1667, 0.4597], ["C", 0.8333, 0.5, 0.4597], ["C", 0.0, 0.8333, 0.4597], ["C", 0.0, 0.3333, 0.4597], ["Si", 0.1667, 0.6667, 0.4198], ["Si", 0.3333, 0.0, 0.4198], ["Si", 0.1667, 0.1667, 0.4198], ["Si", 0.3333, 0.5, 0.4198], ["Si", 0.5, 0.8333, 0.4198], ["Si", 0.5, 0.3333, 0.4198], ["Si", 0.6667, 0.6667, 0.4198], ["Si", 0.8333, 0.0, 0.4198], ["Si", 0.6667, 0.1667, 0.4198], ["Si", 0.8333, 0.5, 0.4198], ["Si", 0.0, 0.8333, 0.4198], ["Si", 0.0, 0.3333, 0.4198], ["C", 1.0, 0.5, 0.4066], ["C", 0.1667, 0.8333, 0.4066], ["C", 0.0, 0.0, 0.4066], ["C", 0.1667, 0.3333, 0.4066], ["C", 0.3333, 0.6667, 0.4066], ["C", 0.3333, 0.1667, 0.4066], ["C", 0.5, 0.5, 0.4066], ["C", 0.6667, 0.8333, 0.4066], ["C", 0.5, 1.0, 0.4066], ["C", 0.6667, 0.3333, 0.4066], ["C", 0.8333, 0.6667, 0.4066], ["C", 0.8333, 0.1667, 0.4066], ["Si", 1.0, 0.5, 0.3665], ["Si", 0.1667, 0.8333, 0.3665], ["Si", 0.0, 0.0, 0.3665], ["Si", 0.1667, 0.3333, 0.3665], ["Si", 0.3333, 0.6667, 0.3665], ["Si", 0.3333, 0.1667, 0.3665], ["Si", 0.5, 0.5, 0.3665], ["Si", 0.6667, 0.8333, 0.3665], ["Si", 0.5, 1.0, 0.3665], ["Si", 0.6667, 0.3333, 0.3665], ["Si", 0.8333, 0.6667, 0.3665], ["Si", 0.8333, 0.1667, 0.3665], ["C", 0.1667, 0.6667, 0.3532], ["C", 0.3333, 0.0, 0.3532], ["C", 0.1667, 0.1667, 0.3532], ["C", 0.3333, 0.5, 0.3532], ["C", 0.5, 0.8333, 0.3532], ["C", 0.5, 0.3333, 0.3532], ["C", 0.6667, 0.6667, 0.3532], ["C", 0.8333, 0.0, 0.3532], ["C", 0.6667, 0.1667, 0.3532], ["C", 0.8333, 0.5, 0.3532], ["C", 0.0, 0.8333, 0.3532], ["C", 0.0, 0.3333, 0.3532], ["H", 0.1667, 0.6667, 0.3306], ["H", 0.3333, 0.0, 0.3306], ["H", 0.1667, 0.1667, 0.3306], ["H", 0.3333, 0.5, 0.3306], ["H", 0.5, 0.8333, 0.3306], ["H", 0.5, 0.3333, 0.3306], ["H", 0.6667, 0.6667, 0.3306], ["H", 0.8333, 0.0, 0.3306], ["H", 0.6667, 0.1667, 0.3306], ["H", 0.8333, 0.5, 0.3306], ["H", 0.0, 0.8333, 0.3306], ["H", 0.0, 0.3333, 0.3306], ["Si", 0.0036, 0.5068, 0.9987], ["Si", 0.1757, 0.8437, 0.9989], ["Si", 0.9993, 0.9977, 0.9991], ["Si", 0.1613, 0.3304, 0.9994], ["Si", 0.3331, 0.6639, 0.9988], ["Si", 0.3316, 0.1746, 0.0003], ["Si", 0.507, 0.5053, 0.0006], ["Si", 0.6682, 0.8362, 0.0005], ["Si", 0.5003, 0.9992, 0.9999], ["Si", 0.6584, 0.329, 0.9999], ["Si", 0.8409, 0.6672, 0.9998], ["Si", 0.8325, 0.1709, 0.0004], ["C", 0.1695, 0.6716, 0.0121], ["C", 0.3379, 0.0079, 0.013], ["C", 0.1625, 0.1657, 0.0134], ["C", 0.3332, 0.4979, 0.0125], ["C", 0.4991, 0.832, 0.0131], ["C", 0.4995, 0.3365, 0.014], ["C", 0.6737, 0.6717, 0.0132], ["C", 0.8345, 0.0036, 0.0128], ["C", 0.665, 0.1662, 0.0134], ["C", 0.8317, 0.4967, 0.0125], ["C", 0.0045, 0.8349, 0.0129], ["C", 0.9997, 0.3379, 0.0129], ["Si", 0.1671, 0.6675, 0.0526], ["Si", 0.334, 0.0013, 0.053], ["Si", 0.1658, 0.1663, 0.0532], ["Si", 0.3331, 0.4994, 0.0528], ["Si", 0.4995, 0.8329, 0.0531], ["Si", 0.4999, 0.3338, 0.0536], ["Si", 0.6681, 0.6676, 0.0532], ["Si", 0.8337, 0.0008, 0.053], ["Si", 0.6663, 0.1665, 0.0533], ["Si", 0.8331, 0.4992, 0.0528], ["Si", 0.001, 0.8337, 0.0529], ["Si", 0.0, 0.3345, 0.053], ["C", 0.1667, 0.5, 0.0664], ["C", 0.3333, 0.8333, 0.0664], ["C", 0.1667, 1.0, 0.0664], ["C", 0.3333, 0.3333, 0.0664], ["C", 0.5, 0.6667, 0.0664], ["C", 0.5, 0.1667, 0.0664], ["C", 0.6667, 0.5, 0.0664], ["C", 0.8333, 0.8333, 0.0664], ["C", 0.6667, 1.0, 0.0664], ["C", 0.8333, 0.3333, 0.0664], ["C", 0.0, 0.6667, 0.0664], ["C", 0.0, 0.1667, 0.0664], ["Si", 0.1667, 0.5, 0.1065], ["Si", 0.3333, 0.8333, 0.1065], ["Si", 0.1667, 1.0, 0.1065], ["Si", 0.3333, 0.3333, 0.1065], ["Si", 0.5, 0.6667, 0.1065], ["Si", 0.5, 0.1667, 0.1065], ["Si", 0.6667, 0.5, 0.1065], ["Si", 0.8333, 0.8333, 0.1065], ["Si", 0.6667, 1.0, 0.1065], ["Si", 0.8333, 0.3333, 0.1065], ["Si", 0.0, 0.6667, 0.1065], ["Si", 0.0, 0.1667, 0.1065], ["C", 0.1667, 0.6667, 0.1198], ["C", 0.3333, 0.0, 0.1198], ["C", 0.1667, 0.1667, 0.1198], ["C", 0.3333, 0.5, 0.1198], ["C", 0.5, 0.8333, 0.1198], ["C", 0.5, 0.3333, 0.1198], ["C", 0.6667, 0.6667, 0.1198], ["C", 0.8333, 0.0, 0.1198], ["C", 0.6667, 0.1667, 0.1198], ["C", 0.8333, 0.5, 0.1198], ["C", 0.0, 0.8333, 0.1198], ["C", 0.0, 0.3333, 0.1198], ["Si", 0.1667, 0.6667, 0.1597], ["Si", 0.3333, 0.0, 0.1597], ["Si", 0.1667, 0.1667, 0.1597], ["Si", 0.3333, 0.5, 0.1597], ["Si", 0.5, 0.8333, 0.1597], ["Si", 0.5, 0.3333, 0.1597], ["Si", 0.6667, 0.6667, 0.1597], ["Si", 0.8333, 0.0, 0.1597], ["Si", 0.6667, 0.1667, 0.1597], ["Si", 0.8333, 0.5, 0.1597], ["Si", 0.0, 0.8333, 0.1597], ["Si", 0.0, 0.3333, 0.1597], ["C", 1.0, 0.5, 0.1729], ["C", 0.1667, 0.8333, 0.1729], ["C", 0.0, 0.0, 0.1729], ["C", 0.1667, 0.3333, 0.1729], ["C", 0.3333, 0.6667, 0.1729], ["C", 0.3333, 0.1667, 0.1729], ["C", 0.5, 0.5, 0.1729], ["C", 0.6667, 0.8333, 0.1729], ["C", 0.5, 1.0, 0.1729], ["C", 0.6667, 0.3333, 0.1729], ["C", 0.8333, 0.6667, 0.1729], ["C", 0.8333, 0.1667, 0.1729], ["Si", 1.0, 0.5, 0.213], ["Si", 0.1667, 0.8333, 0.213], ["Si", 0.0, 0.0, 0.213], ["Si", 0.1667, 0.3333, 0.213], ["Si", 0.3333, 0.6667, 0.213], ["Si", 0.3333, 0.1667, 0.213], ["Si", 0.5, 0.5, 0.213], ["Si", 0.6667, 0.8333, 0.213], ["Si", 0.5, 1.0, 0.213], ["Si", 0.6667, 0.3333, 0.213], ["Si", 0.8333, 0.6667, 0.213], ["Si", 0.8333, 0.1667, 0.213], ["C", 0.1667, 0.6667, 0.2263], ["C", 0.3333, 0.0, 0.2263], ["C", 0.1667, 0.1667, 0.2263], ["C", 0.3333, 0.5, 0.2263], ["C", 0.5, 0.8333, 0.2263], ["C", 0.5, 0.3333, 0.2263], ["C", 0.6667, 0.6667, 0.2263], ["C", 0.8333, 0.0, 0.2263], ["C", 0.6667, 0.1667, 0.2263], ["C", 0.8333, 0.5, 0.2263], ["C", 0.0, 0.8333, 0.2263], ["C", 0.0, 0.3333, 0.2263], ["H", 0.1667, 0.6667, 0.2489], ["H", 0.3333, 0.0, 0.2489], ["H", 0.1667, 0.1667, 0.2489], ["H", 0.3333, 0.5, 0.2489], ["H", 0.5, 0.8333, 0.2489], ["H", 0.5, 0.3333, 0.2489], ["H", 0.6667, 0.6667, 0.2489], ["H", 0.8333, 0.0, 0.2489], ["H", 0.6667, 0.1667, 0.2489], ["H", 0.8333, 0.5, 0.2489], ["H", 0.0, 0.8333, 0.2489], ["H", 0.0, 0.3333, 0.2489], ["O", 0.2525, 0.3327, 0.7297], ["O", 0.3355, 0.6565, 0.9644], ["O", 0.4511, 0.5483, 0.7985], ["Y", 0.7126, 0.5846, 0.7085], ["O", 0.7885, 0.003, 0.8451], ["O", 0.8146, 0.5047, 0.7969], ["O", 0.2804, 0.978, 0.719], ["O", 0.1967, 0.8685, 0.9645], ["O", 0.9121, 0.348, 0.7328], ["O", 0.4316, 0.7074, 0.6685], ["Y", 0.0651, 0.8835, 0.7523], ["Y", 0.4913, 0.3189, 0.6445], ["O", 0.0695, 0.4874, 0.8417], ["O", 0.4924, 0.4287, 0.686], ["Y", 0.0401, 0.2436, 0.7536], ["O", 0.5066, 0.6024, 0.9122], ["Er", 0.4489, 0.0333, 0.7542], ["Y", 0.6647, 0.1115, 0.6344], ["O", 0.336, 0.1654, 0.614], ["O", 0.4212, 0.2839, 0.9085], ["O", 0.817, 0.1505, 0.6696], ["O", 0.8075, 0.1372, 0.7759], ["Y", 0.3894, 0.6446, 0.7641], ["O", 0.1707, 0.6542, 0.9021], ["Y", 0.206, 0.593, 0.6394], ["Y", 0.3688, 0.0695, 0.8205], ["O", 0.2167, 0.8393, 0.8351], ["O", 0.8714, 0.7176, 0.9069], ["O", 0.0392, 0.9898, 0.8533], ["Y", 0.8342, 0.8375, 0.8727], ["O", 0.1443, 0.3154, 0.965], ["O", 0.6842, 0.6399, 0.8489], ["Y", 0.7158, 0.2256, 0.7002], ["O", 0.8318, 0.1828, 0.9651], ["O", 0.3305, 0.1961, 0.9659], ["Y", 0.348, 0.2107, 0.7089], ["O", 0.5821, 0.2656, 0.7349], ["O", 0.3862, 0.2409, 0.8483], ["Y", 0.0334, 0.5591, 0.7095], ["O", 0.4949, 0.9712, 0.9071], ["Er", 0.4928, 0.814, 0.9375], ["O", 0.1056, 0.2278, 0.7968], ["Y", 0.0295, 0.2142, 0.6484], ["O", 0.2192, 0.9576, 0.9043], ["Y", 0.7094, 0.6926, 0.9385], ["Y", 0.3966, 0.0866, 0.9364], ["Y", 0.3787, 0.8582, 0.6934], ["O", 0.9584, 0.0125, 0.7451], ["O", 0.1386, 0.4317, 0.674], ["Y", 0.1882, 0.99, 0.6408], ["O", 0.5157, 0.0049, 0.848], ["O", 0.7682, 0.939, 0.9079], ["Er", 0.8217, 0.3523, 0.9419], ["O", 0.8572, 0.664, 0.9652], ["O", 0.8675, 0.1856, 0.613], ["Y", 0.0575, 0.7383, 0.9312], ["O", 0.0245, 0.0196, 0.6174], ["O", 0.1429, 0.8098, 0.6141], ["O", 0.179, 0.5635, 0.786], ["O", 0.381, 0.6754, 0.6115], ["Y", 0.0539, 0.6424, 0.8118], ["Y", 0.9078, 0.6176, 0.6468], ["Y", 0.2164, 0.1455, 0.8801], ["O", 0.221, 0.1678, 0.6691], ["Y", 0.6416, 0.9937, 0.8097], ["O", 0.2625, 0.0036, 0.7784], ["O", 0.8204, 0.4643, 0.6838], ["O", 0.5652, 0.1491, 0.7938], ["O", 0.8108, 0.6764, 0.614], ["Y", 0.3403, 0.5138, 0.6981], ["O", 0.7342, 0.8548, 0.7923], ["Er", 0.7137, 0.9163, 0.7472], ["O", 0.1701, 0.3647, 0.6153], ["Y", 0.6962, 0.0675, 0.8804], ["O", 0.4653, 0.9819, 0.6133], ["O", 0.5161, 0.1455, 0.6695], ["Y", 0.6047, 0.7009, 0.6405], ["O", 0.2858, 0.4334, 0.8635], ["Y", 0.9543, 0.1194, 0.9365], ["O", 0.4989, 0.9912, 0.9651], ["O", 0.6783, 0.8823, 0.6137], ["Y", 0.699, 0.6365, 0.8028], ["Y", 0.0986, 0.4364, 0.8839], ["O", 0.6375, 0.3087, 0.9652], ["O", 0.1374, 0.7246, 0.6698], ["Y", 0.2284, 0.435, 0.8182], ["Y", 0.3071, 0.8513, 0.8758], ["O", 0.9344, 0.6733, 0.7297], ["O", 0.9961, 0.5121, 0.6159], ["O", 0.667, 0.837, 0.9655], ["O", 0.5274, 0.5163, 0.9663], ["O", 0.0038, 0.5176, 0.9634], ["O", 0.5806, 0.9917, 0.7186], ["O", 0.7677, 0.6975, 0.6698], ["O", 0.6639, 0.3218, 0.6167], ["O", 0.9632, 0.805, 0.7949], ["Y", 0.7558, 0.3207, 0.7707], ["Y", 0.3415, 0.3901, 0.9385], ["O", 0.5053, 0.4946, 0.6157], ["O", 0.9895, 0.9869, 0.9647], ["O", 0.5002, 0.8711, 0.7727], ["O", 0.8626, 0.2742, 0.9021], ["Y", 0.4959, 0.4631, 0.8722], ["Y", 0.9601, 0.0042, 0.8109], ["O", 0.1311, 0.2545, 0.908], ["O", 0.278, 0.6613, 0.7216], ["O", 0.5883, 0.6788, 0.7339]]}, "structure_after_r2scan": {"lattice_angstrom": [[9.228, 5.328, 0.0], [-9.228, 5.328, 0.0], [0.0, 0.0, 47.287]], "sites_fractional": [["Si", 0.9983, 0.5006, 0.5796], ["Si", 0.1608, 0.8255, 0.5798], ["Si", 0.0054, 0.0017, 0.5812], ["Si", 0.1674, 0.3369, 0.5808], ["Si", 0.3429, 0.669, 0.5787], ["Si", 0.3354, 0.1693, 0.5789], ["Si", 0.4998, 0.4989, 0.58], ["Si", 0.6696, 0.8448, 0.5795], ["Si", 0.4878, 0.9924, 0.579], ["Si", 0.6697, 0.3345, 0.5809], ["Si", 0.8298, 0.6703, 0.5799], ["Si", 0.8422, 0.1701, 0.5787], ["C", 0.1695, 0.6647, 0.5667], ["C", 0.3265, 0.9983, 0.566], ["C", 0.1685, 0.1702, 0.5672], ["C", 0.3346, 0.4982, 0.5663], ["C", 0.5017, 0.8366, 0.565], ["C", 0.5039, 0.3345, 0.5668], ["C", 0.6635, 0.6703, 0.5671], ["C", 0.8402, 0.0032, 0.5663], ["C", 0.6664, 0.1646, 0.5682], ["C", 0.8323, 0.5019, 0.5669], ["C", 0.9988, 0.8334, 0.5666], ["C", 0.0027, 0.3374, 0.5659], ["Si", 0.1672, 0.6661, 0.5265], ["Si", 0.3314, 0.9992, 0.5263], ["Si", 0.1666, 0.1672, 0.5268], ["Si", 0.3333, 0.4991, 0.5264], ["Si", 0.5003, 0.8337, 0.5258], ["Si", 0.501, 0.3337, 0.5265], ["Si", 0.6656, 0.6674, 0.5267], ["Si", 0.835, 0.0002, 0.5264], ["Si", 0.6665, 0.1662, 0.527], ["Si", 0.8328, 0.5001, 0.5266], ["Si", 0.9997, 0.8337, 0.5266], ["Si", 0.001, 0.3343, 0.5263], ["C", 0.1667, 0.5, 0.5131], ["C", 0.3333, 0.8333, 0.5131], ["C", 0.1667, 1.0, 0.5131], ["C", 0.3333, 0.3333, 0.5131], ["C", 0.5, 0.6667, 0.5131], ["C", 0.5, 0.1667, 0.5131], ["C", 0.6667, 0.5, 0.5131], ["C", 0.8333, 0.8333, 0.5131], ["C", 0.6667, 1.0, 0.5131], ["C", 0.8333, 0.3333, 0.5131], ["C", 0.0, 0.6667, 0.5131], ["C", 0.0, 0.1667, 0.5131], ["Si", 0.1667, 0.5, 0.473], ["Si", 0.3333, 0.8333, 0.473], ["Si", 0.1667, 1.0, 0.473], ["Si", 0.3333, 0.3333, 0.473], ["Si", 0.5, 0.6667, 0.473], ["Si", 0.5, 0.1667, 0.473], ["Si", 0.6667, 0.5, 0.473], ["Si", 0.8333, 0.8333, 0.473], ["Si", 0.6667, 1.0, 0.473], ["Si", 0.8333, 0.3333, 0.473], ["Si", 0.0, 0.6667, 0.473], ["Si", 0.0, 0.1667, 0.473], ["C", 0.1667, 0.6667, 0.4597], ["C", 0.3333, 0.0, 0.4597], ["C", 0.1667, 0.1667, 0.4597], ["C", 0.3333, 0.5, 0.4597], ["C", 0.5, 0.8333, 0.4597], ["C", 0.5, 0.3333, 0.4597], ["C", 0.6667, 0.6667, 0.4597], ["C", 0.8333, 0.0, 0.4597], ["C", 0.6667, 0.1667, 0.4597], ["C", 0.8333, 0.5, 0.4597], ["C", 0.0, 0.8333, 0.4597], ["C", 0.0, 0.3333, 0.4597], ["Si", 0.1667, 0.6667, 0.4198], ["Si", 0.3333, 0.0, 0.4198], ["Si", 0.1667, 0.1667, 0.4198], ["Si", 0.3333, 0.5, 0.4198], ["Si", 0.5, 0.8333, 0.4198], ["Si", 0.5, 0.3333, 0.4198], ["Si", 0.6667, 0.6667, 0.4198], ["Si", 0.8333, 0.0, 0.4198], ["Si", 0.6667, 0.1667, 0.4198], ["Si", 0.8333, 0.5, 0.4198], ["Si", 0.0, 0.8333, 0.4198], ["Si", 0.0, 0.3333, 0.4198], ["C", 1.0, 0.5, 0.4066], ["C", 0.1667, 0.8333, 0.4066], ["C", 0.0, 0.0, 0.4066], ["C", 0.1667, 0.3333, 0.4066], ["C", 0.3333, 0.6667, 0.4066], ["C", 0.3333, 0.1667, 0.4066], ["C", 0.5, 0.5, 0.4066], ["C", 0.6667, 0.8333, 0.4066], ["C", 0.5, 1.0, 0.4066], ["C", 0.6667, 0.3333, 0.4066], ["C", 0.8333, 0.6667, 0.4066], ["C", 0.8333, 0.1667, 0.4066], ["Si", 1.0, 0.5, 0.3665], ["Si", 0.1667, 0.8333, 0.3665], ["Si", 0.0, 0.0, 0.3665], ["Si", 0.1667, 0.3333, 0.3665], ["Si", 0.3333, 0.6667, 0.3665], ["Si", 0.3333, 0.1667, 0.3665], ["Si", 0.5, 0.5, 0.3665], ["Si", 0.6667, 0.8333, 0.3665], ["Si", 0.5, 1.0, 0.3665], ["Si", 0.6667, 0.3333, 0.3665], ["Si", 0.8333, 0.6667, 0.3665], ["Si", 0.8333, 0.1667, 0.3665], ["C", 0.1667, 0.6667, 0.3532], ["C", 0.3333, 0.0, 0.3532], ["C", 0.1667, 0.1667, 0.3532], ["C", 0.3333, 0.5, 0.3532], ["C", 0.5, 0.8333, 0.3532], ["C", 0.5, 0.3333, 0.3532], ["C", 0.6667, 0.6667, 0.3532], ["C", 0.8333, 0.0, 0.3532], ["C", 0.6667, 0.1667, 0.3532], ["C", 0.8333, 0.5, 0.3532], ["C", 0.0, 0.8333, 0.3532], ["C", 0.0, 0.3333, 0.3532], ["H", 0.1667, 0.6667, 0.3306], ["H", 0.3333, 0.0, 0.3306], ["H", 0.1667, 0.1667, 0.3306], ["H", 0.3333, 0.5, 0.3306], ["H", 0.5, 0.8333, 0.3306], ["H", 0.5, 0.3333, 0.3306], ["H", 0.6667, 0.6667, 0.3306], ["H", 0.8333, 0.0, 0.3306], ["H", 0.6667, 0.1667, 0.3306], ["H", 0.8333, 0.5, 0.3306], ["H", 0.0, 0.8333, 0.3306], ["H", 0.0, 0.3333, 0.3306], ["Si", 0.9991, 0.502, 0.999], ["Si", 0.1707, 0.8372, 0.999], ["Si", 0.0022, 0.9984, 0.9994], ["Si", 0.1625, 0.331, 0.9992], ["Si", 0.3315, 0.6627, 0.9989], ["Si", 0.3322, 0.1702, 0.0003], ["Si", 0.499, 0.4994, 0.0007], ["Si", 0.6706, 0.8338, 0.0006], ["Si", 0.5006, 0.0011, 0.0001], ["Si", 0.6626, 0.3328, 0.9998], ["Si", 0.8371, 0.666, 0.0001], ["Si", 0.8327, 0.167, 0.001], ["C", 0.167, 0.6677, 0.012], ["C", 0.335, 0.0029, 0.0128], ["C", 0.165, 0.1662, 0.0133], ["C", 0.3312, 0.498, 0.013], ["C", 0.5006, 0.8326, 0.0124], ["C", 0.4992, 0.3338, 0.0137], ["C", 0.6688, 0.6667, 0.013], ["C", 0.8353, 0.001, 0.0131], ["C", 0.6659, 0.1668, 0.0132], ["C", 0.8321, 0.4982, 0.0131], ["C", 0.0026, 0.8331, 0.013], ["C", 0.9987, 0.3352, 0.0128], ["Si", 0.1664, 0.6666, 0.0526], ["Si", 0.3334, 0.0004, 0.053], ["Si", 0.1663, 0.1665, 0.053], ["Si", 0.3325, 0.4993, 0.0529], ["Si", 0.4999, 0.833, 0.0529], ["Si", 0.4998, 0.3333, 0.0534], ["Si", 0.6671, 0.6665, 0.0532], ["Si", 0.8339, 0.0002, 0.0532], ["Si", 0.6663, 0.1667, 0.0532], ["Si", 0.8331, 0.4994, 0.053], ["Si", 0.0008, 0.8333, 0.053], ["Si", 0.9999, 0.334, 0.053], ["C", 0.1667, 0.5, 0.0664], ["C", 0.3333, 0.8333, 0.0664], ["C", 0.1667, 1.0, 0.0664], ["C", 0.3333, 0.3333, 0.0664], ["C", 0.5, 0.6667, 0.0664], ["C", 0.5, 0.1667, 0.0664], ["C", 0.6667, 0.5, 0.0664], ["C", 0.8333, 0.8333, 0.0664], ["C", 0.6667, 1.0, 0.0664], ["C", 0.8333, 0.3333, 0.0664], ["C", 0.0, 0.6667, 0.0664], ["C", 0.0, 0.1667, 0.0664], ["Si", 0.1667, 0.5, 0.1065], ["Si", 0.3333, 0.8333, 0.1065], ["Si", 0.1667, 1.0, 0.1065], ["Si", 0.3333, 0.3333, 0.1065], ["Si", 0.5, 0.6667, 0.1065], ["Si", 0.5, 0.1667, 0.1065], ["Si", 0.6667, 0.5, 0.1065], ["Si", 0.8333, 0.8333, 0.1065], ["Si", 0.6667, 1.0, 0.1065], ["Si", 0.8333, 0.3333, 0.1065], ["Si", 0.0, 0.6667, 0.1065], ["Si", 0.0, 0.1667, 0.1065], ["C", 0.1667, 0.6667, 0.1198], ["C", 0.3333, 0.0, 0.1198], ["C", 0.1667, 0.1667, 0.1198], ["C", 0.3333, 0.5, 0.1198], ["C", 0.5, 0.8333, 0.1198], ["C", 0.5, 0.3333, 0.1198], ["C", 0.6667, 0.6667, 0.1198], ["C", 0.8333, 0.0, 0.1198], ["C", 0.6667, 0.1667, 0.1198], ["C", 0.8333, 0.5, 0.1198], ["C", 0.0, 0.8333, 0.1198], ["C", 0.0, 0.3333, 0.1198], ["Si", 0.1667, 0.6667, 0.1597], ["Si", 0.3333, 0.0, 0.1597], ["Si", 0.1667, 0.1667, 0.1597], ["Si", 0.3333, 0.5, 0.1597], ["Si", 0.5, 0.8333, 0.1597], ["Si", 0.5, 0.3333, 0.1597], ["Si", 0.6667, 0.6667, 0.1597], ["Si", 0.8333, 0.0, 0.1597], ["Si", 0.6667, 0.1667, 0.1597], ["Si", 0.8333, 0.5, 0.1597], ["Si", 0.0, 0.8333, 0.1597], ["Si", 0.0, 0.3333, 0.1597], ["C", 1.0, 0.5, 0.1729], ["C", 0.1667, 0.8333, 0.1729], ["C", 0.0, 0.0, 0.1729], ["C", 0.1667, 0.3333, 0.1729], ["C", 0.3333, 0.6667, 0.1729], ["C", 0.3333, 0.1667, 0.1729], ["C", 0.5, 0.5, 0.1729], ["C", 0.6667, 0.8333, 0.1729], ["C", 0.5, 1.0, 0.1729], ["C", 0.6667, 0.3333, 0.1729], ["C", 0.8333, 0.6667, 0.1729], ["C", 0.8333, 0.1667, 0.1729], ["Si", 1.0, 0.5, 0.213], ["Si", 0.1667, 0.8333, 0.213], ["Si", 0.0, 0.0, 0.213], ["Si", 0.1667, 0.3333, 0.213], ["Si", 0.3333, 0.6667, 0.213], ["Si", 0.3333, 0.1667, 0.213], ["Si", 0.5, 0.5, 0.213], ["Si", 0.6667, 0.8333, 0.213], ["Si", 0.5, 1.0, 0.213], ["Si", 0.6667, 0.3333, 0.213], ["Si", 0.8333, 0.6667, 0.213], ["Si", 0.8333, 0.1667, 0.213], ["C", 0.1667, 0.6667, 0.2263], ["C", 0.3333, 0.0, 0.2263], ["C", 0.1667, 0.1667, 0.2263], ["C", 0.3333, 0.5, 0.2263], ["C", 0.5, 0.8333, 0.2263], ["C", 0.5, 0.3333, 0.2263], ["C", 0.6667, 0.6667, 0.2263], ["C", 0.8333, 0.0, 0.2263], ["C", 0.6667, 0.1667, 0.2263], ["C", 0.8333, 0.5, 0.2263], ["C", 0.0, 0.8333, 0.2263], ["C", 0.0, 0.3333, 0.2263], ["H", 0.1667, 0.6667, 0.2489], ["H", 0.3333, 0.0, 0.2489], ["H", 0.1667, 0.1667, 0.2489], ["H", 0.3333, 0.5, 0.2489], ["H", 0.5, 0.8333, 0.2489], ["H", 0.5, 0.3333, 0.2489], ["H", 0.6667, 0.6667, 0.2489], ["H", 0.8333, 0.0, 0.2489], ["H", 0.6667, 0.1667, 0.2489], ["H", 0.8333, 0.5, 0.2489], ["H", 0.0, 0.8333, 0.2489], ["H", 0.0, 0.3333, 0.2489], ["O", 0.2166, 0.281, 0.7317], ["O", 0.3357, 0.6619, 0.9644], ["O", 0.4103, 0.4821, 0.7988], ["Y", 0.6796, 0.5353, 0.7083], ["O", 0.7363, 0.9395, 0.8454], ["O", 0.7764, 0.4399, 0.7964], ["O", 0.2462, 0.9226, 0.7188], ["O", 0.1834, 0.8501, 0.964], ["O", 0.8657, 0.2821, 0.7329], ["O", 0.3943, 0.6487, 0.6697], ["Y", 0.0223, 0.8227, 0.7515], ["Y", 0.5022, 0.3246, 0.6456], ["O", 0.0281, 0.4206, 0.8408], ["O", 0.4595, 0.3779, 0.6893], ["Y", 0.9972, 0.1817, 0.7536], ["O", 0.493, 0.5303, 0.9078], ["Er", 0.4065, 0.968, 0.7541], ["Y", 0.6573, 0.1101, 0.6337], ["O", 0.3449, 0.1752, 0.6141], ["O", 0.3735, 0.2182, 0.9061], ["O", 0.7827, 0.1026, 0.6695], ["O", 0.7625, 0.0705, 0.7767], ["Y", 0.3487, 0.5725, 0.7634], ["O", 0.1059, 0.586, 0.9016], ["Y", 0.1859, 0.5485, 0.6389], ["Y", 0.3177, 0.9957, 0.8203], ["O", 0.1657, 0.768, 0.8359], ["O", 0.8415, 0.6817, 0.9075], ["O", 0.9855, 0.9276, 0.8532], ["Y", 0.7799, 0.773, 0.8723], ["O", 0.1519, 0.3225, 0.965], ["O", 0.6495, 0.5775, 0.8468], ["Y", 0.6722, 0.1657, 0.7007], ["O", 0.8284, 0.168, 0.9655], ["O", 0.3324, 0.1802, 0.9655], ["Y", 0.3195, 0.1582, 0.7088], ["O", 0.5385, 0.1978, 0.7362], ["O", 0.3329, 0.1698, 0.8464], ["Y", 0.9907, 0.4917, 0.7076], ["O", 0.4489, 0.9208, 0.907], ["Er", 0.5006, 0.8269, 0.942], ["O", 0.061, 0.161, 0.7965], ["Y", 0.0035, 0.1721, 0.6476], ["O", 0.174, 0.9011, 0.9035], ["Y", 0.6757, 0.6522, 0.938], ["Y", 0.3504, 0.0374, 0.9351], ["Y", 0.3303, 0.7875, 0.6948], ["O", 0.912, 0.9505, 0.745], ["O", 0.0963, 0.3795, 0.674], ["Y", 0.2054, 0.9927, 0.639], ["O", 0.463, 0.9338, 0.8478], ["O", 0.708, 0.8792, 0.9083], ["Er", 0.8189, 0.3285, 0.9417], ["O", 0.8456, 0.664, 0.9654], ["O", 0.8597, 0.1774, 0.6132], ["Y", 0.0251, 0.7018, 0.9332], ["O", 0.0279, 0.013, 0.6164], ["O", 0.1439, 0.8065, 0.6142], ["O", 0.1388, 0.4935, 0.7857], ["O", 0.3693, 0.6693, 0.6127], ["Y", 0.0132, 0.5738, 0.8112], ["Y", 0.8835, 0.5782, 0.6454], ["Y", 0.1668, 0.0876, 0.8793], ["O", 0.1841, 0.1318, 0.6713], ["Y", 0.5893, 0.9223, 0.8097], ["O", 0.2184, 0.928, 0.778], ["O", 0.7804, 0.4076, 0.6826], ["O", 0.5176, 0.0797, 0.7937], ["O", 0.8164, 0.672, 0.614], ["Y", 0.2937, 0.4458, 0.6972], ["O", 0.6862, 0.7906, 0.7925], ["Er", 0.67, 0.8568, 0.748], ["O", 0.1611, 0.3457, 0.6158], ["Y", 0.6478, 0.0133, 0.8796], ["O", 0.4617, 0.9786, 0.613], ["O", 0.4844, 0.1244, 0.6688], ["Y", 0.5801, 0.6884, 0.6401], ["O", 0.2424, 0.3661, 0.8636], ["Y", 0.9027, 0.0603, 0.9358], ["O", 0.4996, 0.9987, 0.9647], ["O", 0.6737, 0.8726, 0.6139], ["Y", 0.6616, 0.5747, 0.801], ["Y", 0.0535, 0.3736, 0.8837], ["O", 0.6566, 0.3259, 0.965], ["O", 0.1037, 0.6606, 0.6709], ["Y", 0.1875, 0.3664, 0.8181], ["Y", 0.2546, 0.7842, 0.8771], ["O", 0.9011, 0.6164, 0.7286], ["O", 0.9911, 0.501, 0.6146], ["O", 0.6799, 0.8352, 0.9652], ["O", 0.5004, 0.4987, 0.9661], ["O", 0.9892, 0.5047, 0.9636], ["O", 0.5403, 0.9321, 0.7188], ["O", 0.7144, 0.6273, 0.6676], ["O", 0.6724, 0.3305, 0.617], ["O", 0.9155, 0.7434, 0.7935], ["Y", 0.711, 0.2519, 0.771], ["Y", 0.323, 0.3479, 0.9373], ["O", 0.5005, 0.4894, 0.6155], ["O", 0.9991, 0.9909, 0.965], ["O", 0.4537, 0.8026, 0.7717], ["O", 0.8192, 0.2169, 0.9022], ["Y", 0.4576, 0.3959, 0.8698], ["Y", 0.9098, 0.9402, 0.8105], ["O", 0.0816, 0.1933, 0.9081], ["O", 0.2363, 0.5941, 0.7219], ["O", 0.5627, 0.6255, 0.7361]]}, "definitions": "The barrier for holes is the channel's valence edge less the insulator's, and that for electrons is the insulator's conduction edge less the channel's. By our own rule, the glass's valence edge passes over one filled level for every 20 anions, which in oxides usually puts it 0.2 to 0.7 eV under the highest, and with nitrogen can put it further. Its conduction edge passes over up to as many empty levels that are spread over fewer than ten atoms.", "run_times": ["r²SCAN and HSE06 on the channel's crystal in our DFT code (8 atoms): 8 s on 16 vCPUs (Intel Xeon).", "melt, quench and vibrations of the glass with PET-MAD, 6 runs (100 atoms): 1,072 to 1,211 s each on 4 vCPUs (Intel Xeon).", "r²SCAN relaxation of the glass in our DFT code, 6 runs (100 atoms): 222 to 445 s each on 16 vCPUs (AMD EPYC, Intel Xeon).", "levels of the glass in our DFT code, once with HSE06 and twice with dielectric-dependent PBE0, 6 runs (100 atoms): 214 to 324 s each on 16 vCPUs (AMD EPYC).", "melt and quench of the insulator on the channel with PET-MAD, 10 runs (275 atoms): 852 to 2,474 s each on 16 vCPUs (AMD EPYC, Intel Xeon).", "r²SCAN relaxation of the stack in our DFT code, 10 runs (371 atoms): 258 to 572 s each on 16 vCPUs (AMD EPYC, Intel Xeon)."]}